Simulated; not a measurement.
{"formula": "La3YFe4O12", "space_group": "Pm", "property": "dielectric response", "method": {"name": "r²SCAN+U (U = 2.5 eV on Fe) finite displacements for the vibrations and the Born charges, by forces and Berry phases, and HSE06 perturbation theory for the electronic permittivity, at 0 K, in its magnetic order", "program": "dft", "known_error": "In our tests of this method on magnetic insulators in which HSE06 gave a value, most of them with a U, the electronic permittivity was typically 5% from the measured one (12 crystals, whose mean errors reached 10%), and the static one typically 7% (15, many measured at room temperature, whose mean errors reached 21%)."}, "notes": ["Perturbation theory here doesn't take r²SCAN with spin, so the electronic permittivity is HSE06's, on the same structure.", "The indices and the reflectance, at normal incidence, hold well below the gap and above the vibrations, and the polarisability is by Clausius and Mossotti's relation. A single permittivity is a mean over directions, and the single index and the reflectance follow from the mean electronic permittivity. The principal indices are listed lowest first, and the birefringence is their spread.", "Tensors have x along a and y in the plane of a and b, and a Born tensor is that of the atom at its site's listed position, with a row for each direction of the field. An element's sites are numbered in the structure's order.", "The listed frequencies are harmonic, at Γ and transverse, with each degenerate set given once. Stability away from Γ wasn't calculated.", "The static permittivity is for a cell that keeps its shape, so it leaves out any part from a piezoelectric strain.", "The remaining notes are on the crystal's structure and ground state.", "In our tests on oxides, the gap in r²SCAN with a U missed measured ones by 0.5 eV on average, and was about as often too wide as too narrow.", "r²SCAN+U can choose the wrong magnetic order, or give one to a crystal that really has none."], "values": {"static_permittivity": 29.5, "electronic_permittivity": 5.18, "ionic_permittivity": 24.4, "refractive_index": 2.28, "principal_refractive_indices": [2.262, 2.278, 2.289], "birefringence": 0.027, "reflectance_below_the_gap": 0.152, "electronic_polarisability_Å3_per_formula_unit": 33.4, "static_permittivity_tensor": [[29.8, 0, -1.3], [0, 29.9, 0], [-1.3, 0, 29.0]], "electronic_permittivity_tensor": [[5.23, 0, 0.02], [0, 5.12, 0], [0.02, 0, 5.2]], "born_charges_e": [{"site": "La1", "mean": 4.26, "tensor": [[4.49, 0, 0.39], [0, 4.07, 0], [0.23, 0, 4.22]]}, {"site": "La2", "mean": 4.22, "tensor": [[4.38, 0, -0.32], [0, 4.09, 0], [-0.17, 0, 4.2]]}, {"site": "La3", "mean": 4.26, "tensor": [[4.45, 0, -0.25], [0, 4.15, 0], [-0.17, 0, 4.18]]}, {"site": "Y", "mean": 3.89, "tensor": [[4.01, 0, 0.25], [0, 3.71, 0], [0.18, 0, 3.94]]}, {"site": "Fe1", "mean": 3.98, "tensor": [[3.99, 0.15, 0.16], [-0.04, 3.96, -0.02], [0.04, -0.11, 4.0]]}, {"site": "Fe2", "mean": 4.0, "tensor": [[3.99, -0.17, -0.12], [-0.05, 4.0, -0.1], [0, -0.13, 3.99]]}, {"site": "O1", "mean": -2.76, "tensor": [[-2.73, 0, 0.19], [0, -3.31, 0], [0.22, 0, -2.25]]}, {"site": "O2", "mean": -2.77, "tensor": [[-2.7, 0, -0.22], [0, -3.34, 0], [-0.24, 0, -2.26]]}, {"site": "O3", "mean": -2.71, "tensor": [[-2.64, 0, -0.24], [0, -3.37, 0], [-0.28, 0, -2.11]]}, {"site": "O4", "mean": -2.66, "tensor": [[-2.46, 0, 0.25], [0, -3.33, 0], [0.31, 0, -2.2]]}, {"site": "O5", "mean": -2.73, "tensor": [[-2.86, -0.04, 0.45], [-0.03, -2.37, -0.2], [0.45, -0.14, -2.95]]}, {"site": "O6", "mean": -2.74, "tensor": [[-2.84, -0.03, -0.5], [0.01, -2.38, -0.19], [-0.52, -0.15, -2.99]]}, {"site": "O7", "mean": -2.71, "tensor": [[-2.87, -0.02, -0.5], [0.01, -2.32, -0.2], [-0.5, -0.15, -2.96]]}, {"site": "O8", "mean": -2.67, "tensor": [[-2.8, 0.11, 0.48], [0.09, -2.24, -0.09], [0.5, -0.09, -2.96]]}], "infrared_active_frequencies_cm-1": [87, 98, 106, 114, 122, 140, 141, 156, 160, 163, 169, 169, 175, 181, 186, 201, 202, 218, 236, 247, 252, 264, 267, 272, 294, 298, 300, 301, 311, 312, 315, 316, 325, 333, 339, 339, 345, 356, 396, 413, 414, 417, 422, 429, 445, 455, 483, 499, 500, 509, 514, 518, 520, 543, 601, 631, 660], "permittivity_that_each_adds": [0.19, 0.21, 0.27, 0.11, 0.01, 0.17, 0.21, 0.59, 3.15, 0.24, 0.07, 3.0, 0.09, 1.89, 0.07, 0.0, 0.07, 0.02, 1.61, 0.0, 0.79, 1.86, 2.43, 1.46, 1.54, 0.0, 0.29, 0.1, 0.83, 0.12, 0.05, 0.47, 0.01, 0.83, 0.17, 0.07, 0.39, 0.28, 0.11, 0.0, 0.0, 0.0, 0.0, 0.0, 0.0, 0.02, 0.01, 0.08, 0.0, 0.09, 0.15, 0.06, 0.03, 0.15, 0.02, 0.0, 0.0], "other_optical_frequencies_cm-1": [], "highest_polar_longitudinal_frequency_cm-1": 663}, "structure": {"cell": {"a": 5.491, "b": 7.82, "c": 5.6, "beta": 90.28}, "sites": [["La", "1a", 0, 0, 0], ["La", "1a", 0.482, 0, 0.4927], ["La", "1b", 0.5008, 0.5, 0.5758], ["Y", "1b", 0.9776, 0.5, 0.0934], ["Fe", "2c", 0.4905, 0.2543, 0.0345], ["Fe", "2c", 0.9941, 0.2531, 0.539], ["O", "1a", 0.5683, 0, 0.0482], ["O", "1a", 0.9138, 0, 0.5571], ["O", "1b", 0.0713, 0.5, 0.497], ["O", "1b", 0.3842, 0.5, 0.0163], ["O", "2c", 0.2043, 0.2092, 0.2464], ["O", "2c", 0.2879, 0.21, 0.741], ["O", "2c", 0.7092, 0.2965, 0.3187], ["O", "2c", 0.7917, 0.305, 0.8344]], "relaxed_in": "r²SCAN+U (U = 2.5 eV on Fe)", "starting_structure": "a guess, made by putting other elements into another crystal's structure, and relaxing or resizing it with learned potentials"}, "ground_state": {"method": "r²SCAN+U", "program": "dft", "energy_above_hull_meV_per_atom": 12, "magnetic_order": "antiferromagnetic"}, "notes_on_the_results": {"notes": ["Of the 24.4 that the ions add to the mean permittivity, 3.15 comes from the vibration at 160 cm⁻¹ (kinetic energy 45% O, 34% La and 21% Fe), 3.00 from that at 169 cm⁻¹ (37% La, 36% O and 22% Fe) and 2.43 from that at 267 cm⁻¹ (61% Fe and 38% O). The lowest vibration that adds 0.1 or more is at 87 cm⁻¹ (66% La and 20% Y), and adds 0.19. The polar vibrations' mean frequency, weighted by what each adds and taken over inverse squares, is 201 cm⁻¹.", "The lowest optical vibration's kinetic energy is 66% La and 20% Y, and the highest one's 100% O.", "For comparison, the crystal was relaxed again and calculated wholly in PBEsol, with a U of 3.5 eV on Fe. Its volume there is 1.4% smaller. Its gap on the k-mesh is then 2.04 eV. That gives a mean electronic permittivity of 6.67 and a static one of 32.7, with the lowest vibration at 84 cm⁻¹. That relaxation, and any run in PBEsol with phonons or Berry phases, count in this record's times, but not in its values."]}, "run_times": {"this_property": ["r²SCAN+U finite-difference Γ-point phonons with their ground state (20 atoms, 72 k-points, spin-polarised): 24 min on 16 vCPUs (AMD EPYC).", "r²SCAN+U single point with Berry-phase polarisation, 69 runs (20 atoms, 120 k-points, spin-polarised): 21 to 51 s each on 16 vCPUs (AMD EPYC), summing to 39 min.", "HSE06 single point (20 atoms, 24 k-points, spin-polarised): 63 s on 16 vCPUs (AMD EPYC).", "HSE06 DFPT permittivity and Born charges with their ground state (20 atoms, 24 k-points, further k-points of its own for the field's response, spin-polarised): 13 min on 32 vCPUs (AMD EPYC).", "PBEsol+U single point (20 atoms, 36 k-points, spin-polarised): 25 s on 4 vCPUs (AMD EPYC).", "PBEsol+U single point (20 atoms, 168 k-points, spin-polarised): 34 s on 16 vCPUs (AMD EPYC).", "PBEsol+U relaxation (20 atoms, 36 k-points, spin-polarised, 5 steps): 17 s on 16 vCPUs (AMD EPYC).", "PBEsol+U single point with band energies, 2 runs (20 atoms, 168 k-points, spin-polarised): 30 s (bands at 75 k-points) and 45 s (bands at 143 k-points) on 16 vCPUs (AMD EPYC).", "PBEsol+U DFPT Γ-point phonons, permittivity and Born charges with their ground state (20 atoms, 72 k-points, further k-points of its own for the field's response, spin-polarised): 5.2 min on 16 vCPUs (AMD EPYC).", "Together these used 26 vCPU-hours."]}}